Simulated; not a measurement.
{"material": "amorphous SiO₂/largely crystalline HfO₂ with an oxide layer of Sr, at 10.9×10¹⁴ cations/cm²", "family": "thinner and thicker dipole layers between amorphous silica and largely crystalline hafnia", "design": {"dopant": "Sr", "codopant": null, "share": 50, "cations": 12}, "added_cations_1e14_per_cm2": {"Sr": 10.88}, "method": "Learned potentials made this structure. NEP89 quenched the two films, and PET-MAD relaxed them, and then, with every mass set to 25 u, melted the middle of the stack at 5000 K, held it at 3200 K for 4.5 ps, cooled it to 1400 K in 9 ps and then to 100 K, and relaxed it. r²SCAN at 500 eV (PAW, Γ point, dipole correction) then relaxed it for up to 12 steps, towards 0.12 eV/Å. Atoms tagged 0 stayed where the potentials put them, and those tagged 2 moved as one body. The undoped stacks' and crystalline oxides' values were calculated beforehand in the DFT code, with the same PAW files. A threshold shift is the vacuum step of a blank, which is the same stack with a layer of HfO₂, less this stack's. The blank's layer has as many cations as this one. What HSE06 adds to the blank is taken from a blank with eight. No cell was tested for whether bonds still join the silica to the hafnia.", "check_against_measurements": "At this dose the method failed its check. With La, Al and Y, mean shifts from the blank were 0.37 V off, where predicting no shift gives 0.29, though the three came out in the measured order. From the stack with no layer, which wasn't the check's zero, they were 0.20 V off. The measured values were interpolated or scaled from other doses, and the other elements and quantities are unchecked at this one. Measured with Sr alone, in other stacks: the most negative of five caps of unknown dose (Kirsch et al., Applied Physics Letters, 2008), whose shifts were 0.25 to 0.6 V in size (Sivasubramani et al., VLSI Symposium 2007).", "limits": "There is no silicon channel, gate metal or fixed charge, and the layer was put at the interface by hand. The potentials have no explicit long-range electrostatics. PET-MAD's energies favour large dipoles more than r²SCAN's do, so it probably exaggerates differences between layers. The slab's free faces can set its gap. The melt's height is fixed by an assumed volume for each oxide, which the added thickness mostly repeats.", "note": "This is one small glass. Its step scatters from glass to glass by 0.6 to 1.2 V, depending on the layer, so only the mean of many is a prediction. A state's shares are as the DFT code divides it among the atoms, and another division would give other shares.", "zero_of_the_shifts": "The blank only adds HfO₂ to HfO₂, which should shift nothing, yet its vacuum step lies 0.41 ± 0.05 V from that of the stack with no layer, for an unknown cause. So the zero of these shifts is unsure by about that much, and those from the blank were mostly more negative than the measured ones.", "threshold_shift_of_all_cells_V": {"mean": -1.608, "standard_error": 0.092, "cells": 128, "mean_from_the_stack_with_no_layer": -1.198}, "r2SCAN": {"vacuum_step_hafnia_less_silica_eV": 1.253, "slab_gap_eV": 2.604, "highest_filled_state_shares": {"Si": 0.0, "O": 0.93, "Hf": 0.03, "Sr": 0.04}, "lowest_empty_state_shares": {"Si": 0.2, "O": 0.68, "Hf": 0.0, "Sr": 0.11}, "threshold_shift_V": -2.837, "largest_force_left_eV_per_angstrom": 0.064, "dopants": {"Sr": {"effective_coordination_number": 4.85, "oxygen_bond_angstrom": 2.48, "share_of_its_oxygens_on_Si": 0.58, "share_of_its_oxygens_on_Hf": 0.39}}, "Si_O_Si_bridges": 41, "oxygens_on_one_Si": 13, "O_O_bonds": 0}, "structure_from_the_learned_potentials": {"cell_angstrom": [10.5, 10.5, 30.0], "elements": "Si Si O O O O O Si O O Si O O O Si O O O Si O O Si Si O O O O Si O O O O Si O Si O Si O Si O O O O O Si O Si Si Si O O Si Si O O O O O O Si O O O O O Si O Si Si O Si O O O O Hf O Hf Hf Hf O O O O O O Hf Hf Hf O O O Hf Hf Hf O O O O O Hf O O O O Hf Hf O O Hf O Hf O O O Hf Hf O O O Hf Hf O O Hf O Hf Hf O Hf O Hf O O O O O O O O O O O O O O O Sr Sr Sr Sr O Sr O O O O Sr Sr O Sr O Sr O O Sr Sr Sr", "tags": "000111010100000011001001000110110001111011011111100000000101101100010110222122122112112112122112112122221111222212121212121111222122111111112222111111111111111111111111", "positions_angstrom": [[7.484, 8.54, 6.04], [7.099, 0.85, 6.029], [1.597, 6.34, 5.698], [5.887, 0.098, 12.041], [6.001, 6.318, 11.784], [8.226, 9.521, 11.275], [4.735, 9.194, 8.707], [1.659, 8.069, 11.03], [6.748, 2.186, 5.162], [8.771, 0.375, 14.126], [2.865, 2.581, 6.165], [6.34, 3.605, 7.273], [8.898, 7.745, 6.087], [1.711, 3.65, 5.728], [1.023, 4.974, 6.339], [5.766, 0.5, 6.928], [5.867, 4.28, 14.868], [8.801, 7.355, 10.164], [5.43, 6.338, 5.804], [4.28, 2.982, 5.525], [8.11, 1.506, 11.677], [6.027, 9.98, 8.179], [9.657, 0.68, 7.859], [1.972, 2.65, 10.238], [5.428, 6.012, 7.419], [2.886, 7.628, 7.655], [1.308, 4.886, 7.941], [6.584, 4.95, 11.289], [1.666, 6.772, 9.963], [9.919, 5.189, 6.148], [6.656, 0.245, 9.523], [2.064, 3.552, 13.811], [6.574, 5.019, 8.056], [10.076, 2.051, 8.653], [5.82, 3.424, 5.732], [3.636, 4.579, 9.541], [7.168, 0.253, 11.09], [8.206, 4.853, 11.418], [0.679, 2.925, 14.46], [6.456, 7.503, 5.374], [5.352, 1.864, 13.924], [10.227, 5.211, 10.104], [7.07, 8.876, 7.588], [2.329, 7.53, 12.333], [8.74, 1.675, 13.275], [6.369, 4.817, 9.641], [9.23, 6.102, 11.143], [5.185, 0.177, 13.565], [9.315, 8.919, 10.21], [3.097, 2.569, 7.764], [2.08, 8.963, 5.569], [1.762, 10.338, 6.399], [2.645, 7.499, 6.05], [8.332, 1.097, 7.049], [2.472, 10.2, 7.843], [7.482, 9.965, 5.228], [10.321, 6.966, 8.098], [2.766, 8.91, 10.133], [4.007, 6.961, 5.361], [0.669, 5.965, 9.029], [7.802, 2.874, 13.895], [2.395, 1.121, 5.644], [9.404, 9.86, 8.899], [5.924, 3.679, 12.139], [0.201, 0.15, 6.728], [9.241, 6.435, 6.977], [7.943, 5.784, 7.668], [2.74, 3.399, 9.095], [3.154, 8.936, 8.576], [0.271, 8.906, 10.96], [6.221, 3.237, 13.728], [5.884, 4.93, 5.076], [5.558, 4.184, 22.908], [5.561, 7.685, 22.901], [8.086, 0.691, 23.102], [0.392, 7.572, 20.762], [8.083, 7.689, 23.099], [4.302, 0.684, 24.485], [5.112, 0.559, 20.814], [9.552, 4.187, 24.497], [2.832, 7.681, 23.092], [7.104, 4.202, 19.337], [4.224, 5.853, 20.815], [0.311, 0.697, 22.904], [9.608, 2.753, 20.51], [1.525, 5.929, 21.355], [4.303, 4.182, 24.49], [7.903, 2.264, 19.547], [2.942, 9.24, 18.646], [5.592, 2.436, 24.865], [8.123, 2.245, 17.562], [0.308, 4.185, 22.914], [9.552, 7.688, 24.486], [7.996, 6.074, 19.449], [0.534, 4.187, 20.79], [3.152, 2.43, 24.919], [4.032, 9.467, 17.002], [9.123, 0.418, 19.669], [0.344, 9.439, 24.848], [6.456, 0.7, 19.287], [1.72, 9.435, 23.381], [0.31, 7.683, 22.903], [2.836, 0.688, 23.094], [3.153, 9.432, 24.906], [9.263, 8.056, 19.644], [0.36, 0.914, 20.642], [5.441, 4.186, 20.672], [9.727, 5.688, 20.344], [8.402, 5.943, 24.918], [9.555, 0.688, 24.488], [5.563, 0.695, 22.906], [1.716, 2.435, 23.393], [1.312, 9.473, 17.534], [5.591, 9.436, 24.852], [1.711, 4.203, 19.172], [6.968, 5.937, 23.39], [3.012, 2.438, 18.995], [8.083, 4.188, 23.111], [4.35, 4.251, 18.814], [3.153, 5.937, 24.916], [5.247, 7.6, 20.769], [6.97, 9.439, 23.389], [1.576, 2.442, 21.322], [1.645, 7.437, 19.244], [7.757, 9.432, 19.366], [6.743, 2.438, 21.276], [4.301, 7.682, 24.48], [1.716, 5.932, 23.393], [8.405, 9.438, 24.917], [3.036, 5.834, 18.905], [0.342, 5.939, 24.864], [6.968, 2.438, 23.395], [4.13, 9.243, 20.893], [1.18, 1.411, 18.939], [6.712, 9.437, 21.228], [3.662, 0.517, 19.322], [6.776, 5.955, 21.253], [6.659, 7.633, 19.256], [1.095, 9.504, 21.094], [3.687, 2.156, 17.19], [8.404, 2.437, 24.924], [5.592, 5.936, 24.857], [0.344, 2.434, 24.867], [2.832, 4.184, 23.108], [0.936, 1.614, 15.34], [3.599, 0.144, 13.345], [8.362, 6.133, 17.509], [5.759, 0.777, 16.877], [2.185, 9.88, 15.293], [10.056, 2.859, 10.683], [8.769, 8.573, 13.874], [7.592, 9.487, 17.414], [1.127, 6.16, 14.027], [2.698, 5.952, 16.95], [0.235, 8.092, 15.045], [10.219, 2.389, 13.099], [5.886, 9.786, 14.663], [3.607, 4.021, 15.899], [10.019, 0.677, 17.131], [9.82, 6.619, 12.499], [8.194, 4.176, 16.187], [4.274, 2.487, 20.703], [4.275, 6.688, 10.343], [4.197, 7.549, 18.844], [10.395, 4.164, 15.136], [0.128, 7.342, 17.292], [3.325, 2.272, 12.241], [5.765, 7.848, 16.943]]}, "structure_after_r2SCAN": {"cell_angstrom": [10.5, 10.5, 30.0], "elements": "Si Si O O O O O Si O O Si O O O Si O O O Si O O Si Si O O O O Si O O O O Si O Si O Si O Si O O O O O Si O Si Si Si O O Si Si O O O O O O Si O O O O O Si O Si Si O Si O O O O Hf O Hf Hf Hf O O O O O O Hf Hf Hf O O O Hf Hf Hf O O O O O Hf O O O O Hf Hf O O Hf O Hf O O O Hf Hf O O O Hf Hf O O Hf O Hf Hf O Hf O Hf O O O O O O O O O O O O O O O Sr Sr Sr Sr O Sr O O O O Sr Sr O Sr O Sr O O Sr Sr Sr", "tags": "000111010100000011001001000110110001111011011111100000000101101100010110222122122112112112122112112122221111222212121212121111222122111111112222111111111111111111111111", "positions_angstrom": [[7.484, 8.54, 6.04], [7.099, 0.85, 6.029], [1.597, 6.34, 5.698], [5.809, 0.001, 11.857], [6.03, 6.203, 11.853], [8.167, 9.487, 11.201], [4.735, 9.194, 8.707], [1.61, 8.06, 11.022], [6.748, 2.186, 5.162], [8.666, 0.343, 13.988], [2.865, 2.581, 6.165], [6.34, 3.605, 7.273], [8.898, 7.745, 6.087], [1.711, 3.65, 5.728], [1.023, 4.974, 6.339], [5.766, 0.5, 6.928], [5.66, 4.159, 14.656], [8.722, 7.33, 10.088], [5.43, 6.338, 5.804], [4.28, 2.982, 5.525], [8.05, 1.495, 11.57], [6.027, 9.98, 8.179], [9.657, 0.68, 7.859], [1.986, 2.706, 10.23], [5.428, 6.012, 7.419], [2.886, 7.628, 7.655], [1.308, 4.886, 7.941], [6.568, 4.85, 11.266], [1.652, 6.754, 9.968], [9.919, 5.189, 6.148], [6.678, 0.289, 9.442], [1.89, 3.653, 13.723], [6.574, 5.019, 8.056], [10.076, 2.051, 8.653], [5.82, 3.424, 5.732], [3.646, 4.657, 9.476], [7.14, 0.238, 11.012], [8.192, 4.784, 11.354], [0.519, 2.989, 14.358], [6.456, 7.503, 5.374], [5.293, 1.675, 13.772], [10.188, 5.222, 10.061], [7.07, 8.876, 7.588], [2.281, 7.525, 12.328], [8.66, 1.662, 13.169], [6.362, 4.804, 9.621], [9.161, 6.089, 11.094], [5.082, 0.001, 13.362], [9.268, 8.884, 10.162], [3.097, 2.569, 7.764], [2.08, 8.963, 5.569], [1.762, 10.338, 6.399], [2.645, 7.499, 6.05], [8.332, 1.097, 7.049], [2.472, 10.2, 7.843], [7.482, 9.965, 5.228], [10.321, 6.966, 8.098], [2.735, 8.895, 10.124], [4.007, 6.961, 5.361], [0.666, 5.961, 9.025], [7.689, 2.826, 13.786], [2.395, 1.121, 5.644], [9.388, 9.845, 8.861], [5.865, 3.54, 11.989], [0.201, 0.15, 6.728], [9.241, 6.435, 6.977], [7.943, 5.784, 7.668], [2.788, 3.429, 9.096], [3.154, 8.936, 8.576], [0.228, 8.88, 10.892], [6.101, 3.09, 13.585], [5.884, 4.93, 5.076], [5.111, 4.332, 22.521], [5.114, 7.833, 22.514], [7.639, 0.839, 22.715], [-0.008, 7.727, 20.41], [7.636, 7.837, 22.712], [3.855, 0.832, 24.098], [4.683, 0.706, 20.441], [9.104, 4.335, 24.11], [2.385, 7.829, 22.705], [6.728, 4.344, 18.929], [3.8, 5.976, 20.438], [-0.136, 0.845, 22.517], [9.196, 2.901, 20.145], [1.092, 6.065, 20.964], [3.856, 4.33, 24.104], [7.503, 2.388, 19.204], [2.61, 9.348, 18.312], [5.145, 2.584, 24.478], [7.715, 2.306, 17.221], [-0.14, 4.333, 22.527], [9.105, 7.836, 24.099], [7.575, 6.233, 19.073], [0.123, 4.322, 20.407], [2.705, 2.578, 24.533], [3.717, 9.6, 16.665], [8.713, 0.558, 19.347], [-0.104, 9.587, 24.461], [6.041, 0.822, 18.924], [1.273, 9.583, 22.994], [-0.137, 7.831, 22.517], [2.389, 0.836, 22.708], [2.706, 9.58, 24.519], [8.84, 8.203, 19.34], [-0.039, 1.057, 20.274], [5.036, 4.333, 20.265], [9.397, 5.815, 19.742], [7.955, 6.091, 24.532], [9.108, 0.836, 24.102], [5.116, 0.843, 22.519], [1.269, 2.583, 23.007], [0.962, 9.601, 17.24], [5.144, 9.584, 24.466], [1.321, 4.329, 18.792], [6.521, 6.085, 23.004], [2.575, 2.561, 18.609], [7.636, 4.336, 22.724], [3.964, 4.452, 18.355], [2.706, 6.085, 24.53], [4.837, 7.731, 20.39], [6.523, 9.587, 23.002], [1.173, 2.588, 20.927], [1.286, 7.615, 18.921], [7.354, 9.585, 19.033], [6.306, 2.588, 20.878], [3.854, 7.83, 24.094], [1.268, 6.08, 23.006], [7.958, 9.586, 24.53], [2.602, 5.989, 18.568], [-0.105, 6.087, 24.478], [6.521, 2.586, 23.009], [3.699, 9.358, 20.456], [0.743, 1.566, 18.555], [6.261, 9.59, 20.857], [3.222, 0.664, 18.974], [6.37, 6.099, 20.843], [6.261, 7.81, 18.893], [0.686, 9.648, 20.726], [3.337, 2.277, 16.836], [7.957, 2.585, 24.538], [5.144, 6.084, 24.47], [-0.103, 2.582, 24.481], [2.385, 4.332, 22.721], [0.758, 1.628, 15.139], [3.5, -0.01, 13.152], [7.832, 6.375, 17.098], [5.414, 0.922, 16.573], [1.842, 9.884, 15.038], [10.039, 2.919, 10.656], [8.362, 8.536, 13.853], [7.324, 9.629, 17.067], [0.971, 6.223, 14.14], [2.197, 6.131, 16.579], [-0.093, 8.192, 14.847], [10.108, 2.404, 12.973], [5.811, 9.526, 14.368], [3.496, 4.266, 15.803], [9.63, 0.734, 16.796], [9.728, 6.641, 12.434], [7.924, 4.276, 15.997], [3.864, 2.66, 20.271], [4.172, 6.68, 10.639], [3.834, 7.632, 18.442], [10.155, 4.176, 15.006], [-0.321, 7.528, 17.082], [3.113, 2.192, 12.338], [5.504, 7.984, 16.57]]}, "run_times": ["melt and quench of 2 cells with the learned potential PET-MAD, 64 runs (168 atoms): 3,206 to 5,577 s each on 4 vCPUs (AMD EPYC, Intel Xeon).", "r²SCAN relaxation, 128 runs (168 atoms): 98 to 1,326 s each on 16 vCPUs (AMD EPYC, Intel Xeon).", "HSE06 single point, 4 runs (168 atoms): 426 to 1,154 s each on 16 vCPUs (AMD EPYC, Intel Xeon)."]}